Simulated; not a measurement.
{"material": "amorphous Y₅₃Lu₂₇Hf₂₀ oxide", "nominal_atomic_percent": {"Hf": 7.69, "Lu": 10.38, "O": 61.54, "Y": 20.38}, "how_its_cells_were_made": "The learned potential PET-MAD-S 1.6 cooled 6 melts of about 100 atoms (starting temperature 4200 to 4500 K) at 93 to 290 K/ps, with its pressure corrected to DFT's, to 45% of their starting temperature, and then to 300 K in a few ps. VASP, in r²SCAN+rVV10 without spin, then relaxed each glass's atoms and volume at 0 K. Springs kept the hot anions from pairing. So fast a quench leaves more disorder than a real glass has, and the composition may really crystallise or unmix.", "cell": "Number 6 of 6. One cell's values scatter about the glass's.", "atoms_in_the_cell": {"Hf": 8, "Lu": 10, "O": 61, "Y": 20}, "structure": {"method": "A learned potential's quench, last relaxed in r²SCAN+rVV10 by our DFT code.", "cubic_cell_side_angstrom": 11.304, "positions_angstrom": {"Hf": [[2.8, 1.52, 6.55], [4.45, 7.33, 1.07], [4.58, 4.7, 10.38], [10.74, 1.31, 0.99], [5.51, 11.0, 7.67], [4.53, 4.28, 7.03], [10.63, 10.29, 9.65], [8.17, 1.01, 10.49]], "Lu": [[10.16, 4.23, 2.79], [2.45, 9.99, 8.15], [2.11, 7.14, 6.35], [7.36, 8.8, 3.07], [0.35, 0.95, 4.4], [9.46, 6.68, 4.7], [10.39, 6.79, 8.39], [1.41, 7.45, 10.72], [5.42, 0.98, 4.65], [4.96, 6.64, 4.77]], "O": [[6.28, 5.05, 6.52], [5.45, 3.59, 8.8], [0.69, 10.19, 3.79], [9.25, 2.43, 7.34], [10.34, 6.44, 2.69], [2.95, 5.71, 0.19], [2.23, 7.78, 8.59], [7.23, 1.47, 5.45], [10.35, 10.29, 7.72], [10.82, 8.34, 9.94], [10.52, 1.91, 2.96], [9.92, 4.62, 4.92], [5.02, 6.09, 2.61], [9.38, 7.67, 6.68], [8.08, 2.96, 10.04], [1.42, 0.53, 7.49], [8.08, 3.59, 2.76], [3.66, 3.41, 2.45], [4.22, 11.08, 6.1], [8.64, 10.43, 9.88], [3.8, 0.47, 0.08], [0.32, 7.31, 5.0], [7.07, 7.31, 4.63], [6.61, 10.69, 3.49], [5.8, 8.79, 1.35], [7.03, 10.08, 6.8], [10.89, 3.46, 0.8], [4.54, 9.78, 8.8], [0.4, 3.17, 8.87], [5.94, 1.74, 2.75], [6.79, 1.02, 8.56], [9.23, 5.05, 8.37], [3.34, 8.48, 11.14], [11.1, 10.62, 0.84], [3.54, 10.21, 2.45], [2.64, 1.02, 4.49], [9.35, 8.82, 3.95], [4.47, 2.71, 5.67], [3.39, 5.3, 5.58], [3.88, 5.57, 8.58], [1.42, 1.5, 0.61], [9.86, 0.19, 5.14], [1.04, 2.64, 5.57], [8.67, 1.05, 1.13], [1.7, 9.25, 6.31], [6.47, 0.04, 11.07], [3.03, 3.31, 10.32], [8.51, 8.73, 1.23], [3.08, 7.68, 4.26], [1.19, 4.53, 2.99], [1.17, 8.08, 1.45], [1.38, 10.59, 9.89], [0.62, 5.74, 7.27], [2.73, 3.28, 7.55], [4.82, 7.67, 6.7], [10.31, 1.17, 10.24], [6.81, 7.94, 9.01], [5.44, 6.49, 10.9], [0.21, 5.71, 10.11], [3.84, 0.98, 8.39], [5.58, 3.44, 0.2]], "Y": [[2.18, 10.48, 0.77], [5.9, 3.86, 2.25], [1.26, 6.71, 3.16], [1.72, 1.56, 9.56], [4.58, 7.64, 8.96], [10.47, 8.88, 2.06], [10.82, 3.76, 6.68], [2.04, 3.64, 1.06], [10.09, 3.85, 10.1], [8.64, 0.42, 6.89], [2.78, 9.94, 4.42], [8.21, 1.46, 3.37], [1.8, 4.82, 8.88], [7.23, 9.07, 10.84], [5.05, 1.66, 10.13], [7.14, 7.92, 6.88], [7.57, 3.62, 7.92], [2.69, 3.55, 4.3], [5.31, 11.13, 1.63], [10.79, 9.39, 5.65]]}}, "density": {"method": "The volume that VASP's r²SCAN+rVV10 gave after the learned potential's quench.", "known_error": "It was 4% from the measured density (root mean square) in 45 oxide glasses and dense films.", "g_per_cm3": 6.82}, "thermal_conductivity": {"method": "Calculated by the harmonic theory of Allen and Feldman, in r²SCAN+rVV10 without spin, by our plane-wave PAW DFT code. That relaxed the cell's atoms again at its volume, to 0.003 eV/Å, and found its force constants by perturbation theory, at 500 eV and Γ. They were interpolated to 4×4×4 wavevectors, with the long-ranged forces of the Born charges. A mode's diffusivity sums its couplings to the others by the heat flux, and we gave that sum's delta function a Gaussian's standard deviation of 1 meV, which is four spacings of the lower half of the modes. The modes have Bose–Einstein statistics, and the structure is frozen at every temperature. Anharmonicity, the long free paths of sound waves, any electrons' heat and a film's interfaces are left out.", "known_error": "It usually reads low, and it failed its check on films. For about 55 bulk oxide glasses at room temperature, it gave a median 0.8 of the measured value, and 0.65 to 1.1 for eight in ten. About a quarter of those were measured as diffusivities, which we multiplied by our own heat capacities. For 19 oxide and nitride films the median was 0.8 too, but that range was 0.5 to 1.6, and it predicted the changes between one laboratory's films no better than assuming none. In–Zn and In–Ga–Zn oxides read 0.45 to 0.75, and no oxide of Hf or Zr could be checked. Other temperatures are nearly unchecked, and the cold values can be much lower still, as Si₃N₄'s was at 100 K.", "at_300_k_w_per_m_k": 0.739, "along_x_y_and_z_at_300_k_w_per_m_k": [0.749, 0.742, 0.727], "by_temperature_w_per_m_k": {"100 K": 0.395, "150 K": 0.532, "200 K": 0.629, "250 K": 0.694, "300 K": 0.739, "400 K": 0.793, "500 K": 0.822, "600 K": 0.839}}, "dielectric_response": {"method": "Perturbation theory in r²SCAN+rVV10 by our DFT code, on a shifted 2×2×2 mesh, with the ions' part from the harmonic modes at Γ. One soft mode can dominate that part in a cell.", "known_error": "These weren't themselves checked against measurements. In 356 oxide cells both constants were a median 2% above those of a method in VASP, whose static constant erred by about 25% against measured oxides. That one was 1.6 to 1.8 times too high for five of nine films with much La or Zr, and only 0.4 to 0.6 of the four highest measured constants, those of Nb₂O₅, SrTa₂O₆, LaLuO₃ and a bismuth borate.", "electronic_dielectric_constant": 3.87, "static_dielectric_constant": 16.6, "mean_born_charges_e": {"Hf": 4.54, "Lu": 3.55, "O": -2.4, "Y": 3.74}}, "notes_on_the_results": {"remarks": ["1 of the 6 melts showed Bragg peaks at first, and ended amorphous only when cooled again, faster."]}, "run_times": ["r²SCAN+rVV10 relaxation, perturbation theory with a field and Allen–Feldman sums in our DFT code (99 atoms): 717 s on 16 vCPUs (AMD EPYC)."]}